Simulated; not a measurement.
{"formula": "La2Zn2Sn", "space_group": "Cmmm", "property": "Mössbauer parameters", "of": {"nucleus": "119Sn"}, "method": {"name": "r²SCAN", "program": "dft", "known_error": "In our tests its isomer shifts missed 27 measured ones by 0.12 mm/s on average, and its splittings were typically a quarter off, and too large for tin(II)."}, "notes": ["The parameters are for atoms at rest. Velocities are for the γ ray of 23.87 keV. The splitting has the sign of eQVzz, for the excited level's tabulated quadrupole moment Q of −132 mb (Stone, IAEA, INDC(NDS)-0833, 2021).", "The isomer shift is against CaSnO₃ or SnO₂, from the density at the nucleus by a straight line that is fitted to the measured shifts of 27 sites. How well it ranks similar crystals hasn't been tested.", "Spin–orbit coupling is left out, which can move the gradients at and beside Sn. In our tests it moved some heavy elements' by next to nothing, and Bi's in Bi₂Se₃ by over half."], "values": {"sites": {"Sn": {"isomer_shift_mm_per_s": 1.79, "quadrupole_splitting_mm_per_s": -0.48, "Vzz_1e21_V_per_m2": 5.73, "asymmetry": 0.1, "Vzz_axis": "along b (towards a neighbouring Zn)"}}}, "structure": {"cell": {"a": 4.433, "b": 13.51, "c": 4.286}, "sites": [["La", "4i", 0, 0.1168, 0], ["Zn", "4j", 0, 0.2944, 0.5], ["Sn", "2c", 0.5, 0, 0.5]], "relaxed_in": "r²SCAN", "starting_structure": "a calculated one from the Alexandria database"}, "ground_state": {"method": "r²SCAN", "program": "dft", "energy_above_hull_meV_per_atom": 46, "magnetic_order": "none"}, "notes_on_the_results": {"notes": ["By Löwdin's projections, Sn's valence shell holds 1.44 s and 3.30 p electrons, of which the p orbital along the axis of Vzz holds 1.16 electrons, and the two across it 1.07 each on average. These counts move charge from anions to cations, so they compare only between sites with like neighbours, and to about 0.03 electron. In our tests an imbalance of under 0.2 electron followed the gradient poorly. In a few test crystals an s electron was worth about +3.6 mm/s of shift, and a p electron −0.4."]}, "run_times": {"this_property": ["r²SCAN single point with electric field gradients (5 atoms, 3,200 k-points): 19 s on 16 vCPUs (AMD EPYC).", "r²SCAN single point with electric field gradients (5 atoms, 1,536 k-points): 31 s on 4 vCPUs (AMD EPYC).", "r²SCAN single point (5 atoms, 672 k-points): 25 s on 4 vCPUs (AMD EPYC).", "Together these used 8.8 vCPU-minutes."]}}